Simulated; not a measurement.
{"material": "amorphous SiO₂/largely crystalline HfO₂ with an oxide layer of 75% Tc and 25% Be", "family": "dipole layers between amorphous silica and largely crystalline hafnia", "design": {"dopant": "Be", "codopant": "Tc", "share": 75}, "added_cations_1e14_per_cm2": {"Be": 1.81, "Tc": 5.44}, "method": "Learned potentials made this structure. NEP89 quenched the two films, and PET-MAD relaxed them, and then, with every mass set to 25 u, melted the middle of the stack at 5000 K, held it at 3200 K for 4.5 ps, cooled it to 1400 K in 9 ps and then to 100 K, and relaxed it. r²SCAN at 500 eV (PAW, Γ point, dipole correction) then relaxed it for up to 12 steps, towards 0.12 eV/Å. Atoms tagged 0 stayed where the potentials put them, and those tagged 2 moved as one body. The undoped stacks' and crystalline oxides' values were calculated beforehand in the DFT code, with the same PAW files. A threshold shift is the vacuum step of a blank, which is the same stack with a layer of HfO₂, less this stack's. In trials with Tc alone, no chain of bonds joined the silica to the hafnia in 8 of 11 cells. The shift of such a cell is that of two separate faces with the oxide between them, and not of a bonded gate stack.", "check_against_measurements": "This method missed its check: for six elements, differences between mean shifts were 0.32 V off, where 0.25 was allowed and predicting no change gives 0.44. That supports a large change's direction, and not its size. The other quantities are unchecked. No measured shift was compared for Be. No measured shift was compared for Tc.", "limits": "There is no silicon channel, gate metal or fixed charge, and the layer was put at the interface by hand. The potentials have no explicit long-range electrostatics. PET-MAD's energies favour large dipoles more than r²SCAN's do, so it probably exaggerates differences between layers. The slab's free faces can set its gap. The melt's height is fixed by an assumed volume for each oxide, which the added thickness mostly repeats.", "note": "This is one small glass. Its step scatters from glass to glass by 0.6 to 1.2 V, depending on the layer, so only the mean of many is a prediction. A state's shares are as the DFT code divides it among the atoms, and another division would give other shares.", "zero_of_the_shifts": "The blank only adds HfO₂ to HfO₂, which should shift nothing, yet its vacuum step lies 0.26 ± 0.05 V from that of the stack with no layer, for an unknown cause. So the zero of these shifts is unsure by about that much, and those from the blank were mostly more negative than the measured ones.", "r2SCAN": {"vacuum_step_hafnia_less_silica_eV": -2.97, "slab_gap_eV": 0.618, "highest_filled_state_shares": {"O": 0.97, "Si": 0.03, "Hf": 0.0, "Tc": 0.0, "Be": 0.0}, "lowest_empty_state_shares": {"O": 0.47, "Si": 0.0, "Hf": 0.03, "Tc": 0.5, "Be": 0.0}, "threshold_shift_V": 1.362, "largest_force_left_eV_per_angstrom": 0.789, "dopants": {"Be": {"effective_coordination_number": 2.85, "oxygen_bond_angstrom": 1.521, "share_of_its_oxygens_on_Si": 0.17, "share_of_its_oxygens_on_Hf": 0.5}, "Tc": {"effective_coordination_number": 4.14, "oxygen_bond_angstrom": 1.735, "share_of_its_oxygens_on_Si": 0.0, "share_of_its_oxygens_on_Hf": 0.46}}, "Si_O_Si_bridges": 47, "oxygens_on_one_Si": 2, "O_O_bonds": 0}, "structure_from_the_learned_potentials": {"cell_angstrom": [10.5, 10.5, 31.0], "elements": "O O O Si O Si O Si O O O Si Si O Si O Si O O Si O O O Si Si O O O Si Si O Si O Si O Si O Si O Si O O Si O Si O O O O Si O O O O O O O O O O Si O Si O Si O O O O O Si O Hf Hf O Hf O O O O O O Hf O Hf Hf O Hf O Hf O O O O O Hf Hf Hf O O Hf O Hf O O O O Hf Hf O O O Hf O O O Hf O O Hf O O O Hf O O O O O O Hf O Hf O O O Hf O O Hf O O Hf O Tc O Tc O O O O O O Tc Tc O O O O O O Tc O O Tc O O O O O O Be O O Be", "tags": "1110100110100011111010010000001110010101011001001011010100111100100011102221121221221211112211121112121211212121221211222122212121112122121212211111111111111111111111111111111", "positions_angstrom": [[2.559, 5.682, 9.835], [4.415, 0.789, 9.782], [6.205, 8.67, 9.821], [3.048, 6.274, 8.429], [5.749, 6.133, 9.992], [3.704, 4.766, 5.964], [3.866, 1.414, 7.474], [4.38, 0.212, 12.879], [0.408, 9.023, 12.096], [5.513, 8.206, 5.349], [6.602, 4.925, 12.066], [8.765, 9.824, 6.282], [5.03, 0.634, 8.291], [2.208, 0.648, 5.525], [1.978, 9.082, 11.605], [4.668, 0.325, 14.452], [5.658, 7.384, 8.973], [8.15, 8.877, 11.561], [8.556, 1.548, 9.76], [8.962, 6.721, 6.473], [4.078, 5.617, 12.014], [8.94, 5.704, 7.753], [10.147, 10.12, 5.438], [2.596, 5.981, 11.436], [7.987, 1.631, 8.269], [7.657, 6.452, 5.502], [0.04, 3.918, 8.91], [5.44, 9.821, 7.4], [5.764, 9.775, 5.793], [8.961, 4.293, 8.549], [3.004, 9.86, 12.577], [6.521, 8.836, 11.446], [0.841, 1.402, 8.995], [3.611, 1.467, 5.874], [2.461, 5.691, 5.361], [5.567, 6.071, 11.622], [8.666, 0.412, 7.472], [9.086, 1.934, 11.238], [1.766, 6.825, 7.608], [0.849, 10.283, 9.082], [6.324, 6.992, 7.547], [7.913, 4.307, 9.812], [4.093, 2.173, 10.641], [6.371, 1.542, 8.341], [6.106, 6.777, 5.941], [9.363, 0.576, 12.033], [8.414, 3.063, 7.619], [5.112, 5.533, 5.538], [1.998, 9.755, 10.106], [1.471, 6.856, 5.999], [5.7, 10.068, 12.094], [9.973, 9.701, 9.764], [4.819, 0.511, 5.197], [4.071, 1.674, 12.181], [8.879, 8.308, 6.878], [5.442, 3.143, 10.5], [3.632, 4.993, 7.584], [3.628, 3.132, 5.552], [8.33, 4.328, 16.083], [0.016, 2.714, 11.143], [9.58, 9.617, 11.362], [5.99, 7.508, 12.214], [1.202, 9.896, 5.944], [1.726, 8.403, 5.464], [6.905, 3.744, 11.002], [1.096, 9.805, 7.548], [4.09, 7.516, 8.628], [7.354, 10.024, 5.465], [7.845, 2.739, 11.88], [2.606, 2.846, 10.199], [0.962, 2.808, 9.808], [10.402, 6.494, 5.731], [4.144, 9.362, 25.369], [9.401, 9.357, 25.381], [5.291, 0.609, 25.803], [8.129, 9.372, 21.708], [4.537, 5.786, 20.158], [0.365, 2.357, 23.984], [5.49, 0.518, 17.976], [5.617, 5.861, 23.984], [5.287, 4.111, 25.798], [2.138, 7.528, 18.548], [4.14, 5.858, 25.368], [8.147, 2.357, 23.798], [8.333, 2.301, 21.662], [1.482, 0.609, 24.266], [1.74, 5.751, 20.33], [4.246, 0.838, 16.408], [1.512, 9.404, 20.273], [3.218, 5.803, 21.704], [0.368, 9.358, 23.985], [8.142, 5.86, 23.797], [1.763, 0.682, 22.123], [9.85, 5.813, 20.159], [7.02, 5.928, 20.189], [1.477, 7.607, 24.262], [5.811, 4.123, 20.4], [3.237, 2.332, 21.69], [9.505, 4.218, 21.873], [2.851, 0.613, 25.741], [3.11, 9.379, 21.608], [0.044, 7.603, 25.796], [8.362, 5.957, 21.641], [5.287, 7.609, 25.799], [9.999, 2.471, 20.482], [6.251, 4.183, 18.283], [8.105, 0.609, 25.759], [5.654, 0.537, 19.899], [4.142, 2.358, 25.37], [7.059, 0.609, 22.202], [2.89, 5.855, 23.779], [4.303, 0.619, 21.62], [1.478, 4.107, 24.263], [2.896, 9.37, 23.781], [7.032, 4.095, 22.09], [5.622, 9.362, 23.989], [0.632, 0.773, 20.333], [6.934, 7.611, 22.132], [2.847, 4.11, 25.737], [9.399, 2.354, 25.38], [0.362, 5.856, 23.98], [1.745, 7.59, 22.096], [8.102, 7.609, 25.754], [6.732, 4.109, 24.28], [0.044, 4.106, 25.798], [3.689, 4.528, 17.429], [2.894, 2.356, 23.78], [9.469, 0.313, 21.37], [2.848, 7.611, 25.731], [0.5, 3.956, 18.861], [0.635, 7.504, 20.336], [1.686, 3.993, 22.044], [9.396, 5.855, 25.379], [4.255, 7.612, 21.882], [8.101, 4.108, 25.754], [8.151, 9.366, 23.798], [5.613, 7.581, 20.353], [0.048, 0.606, 25.801], [10.497, 0.424, 18.35], [6.736, 0.61, 24.283], [5.66, 5.459, 15.808], [5.621, 2.359, 23.99], [6.732, 7.61, 24.28], [2.037, 2.236, 20.033], [3.445, 7.773, 17.448], [0.57, 2.889, 16.477], [0.806, 1.955, 15.107], [4.328, 4.048, 21.942], [6.926, 9.342, 20.096], [4.454, 2.53, 19.846], [3.046, 1.759, 17.598], [10.336, 5.337, 14.307], [9.78, 8.305, 18.852], [9.368, 5.632, 15.771], [5.248, 4.223, 16.856], [3.167, 6.839, 16.095], [6.977, 2.262, 20.2], [3.45, 9.408, 16.886], [5.227, 2.691, 16.004], [2.256, 1.025, 15.266], [1.48, 5.178, 12.196], [9.792, 9.498, 17.566], [4.376, 9.257, 19.987], [8.43, 7.021, 15.581], [0.415, 4.269, 20.47], [0.922, 3.049, 13.73], [0.264, 8.957, 16.314], [10.379, 5.895, 17.106], [9.996, 0.905, 14.98], [2.496, 7.581, 11.556], [8.239, 9.802, 17.033], [3.164, 2.335, 18.933], [9.485, 7.797, 21.562], [4.999, 7.386, 18.134], [0.761, 4.566, 13.325]]}, "structure_after_r2SCAN": {"cell_angstrom": [10.5, 10.5, 31.0], "elements": "O O O Si O Si O Si O O O Si Si O Si O Si O O Si O O O Si Si O O O Si Si O Si O Si O Si O Si O Si O O Si O Si O O O O Si O O O O O O O O O O Si O Si O Si O O O O O Si O Hf Hf O Hf O O O O O O Hf O Hf Hf O Hf O Hf O O O O O Hf Hf Hf O O Hf O Hf O O O O Hf Hf O O O Hf O O O Hf O O Hf O O O Hf O O O O O O Hf O Hf O O O Hf O O Hf O O Hf O Tc O Tc O O O O O O Tc Tc O O O O O O Tc O O Tc O O O O O O Be O O Be", "tags": "1110100110100011111010010000001110010101011001001011010100111100100011102221121221221211112211121112121211212121221211222122212121112122121212211111111111111111111111111111111", "positions_angstrom": [[2.565, 5.677, 9.837], [4.411, 0.792, 9.778], [6.222, 8.654, 9.804], [3.048, 6.274, 8.429], [5.724, 6.123, 9.993], [3.704, 4.766, 5.964], [3.866, 1.414, 7.474], [4.376, 0.226, 12.754], [0.41, 9.055, 12.088], [5.513, 8.206, 5.349], [6.578, 4.923, 12.067], [8.765, 9.824, 6.282], [5.03, 0.634, 8.291], [2.208, 0.648, 5.525], [1.969, 9.092, 11.566], [4.637, 0.371, 14.334], [5.656, 7.373, 8.964], [8.161, 8.867, 11.552], [8.543, 1.553, 9.766], [8.962, 6.721, 6.473], [4.054, 5.627, 12.039], [8.94, 5.704, 7.753], [10.147, 10.12, 5.438], [2.587, 5.998, 11.424], [7.987, 1.631, 8.269], [7.657, 6.452, 5.502], [0.04, 3.918, 8.91], [5.44, 9.821, 7.4], [5.764, 9.775, 5.793], [8.961, 4.293, 8.549], [3.006, 9.874, 12.521], [6.534, 8.826, 11.417], [0.859, 1.414, 8.95], [3.611, 1.467, 5.874], [2.461, 5.691, 5.361], [5.544, 6.069, 11.616], [8.666, 0.412, 7.472], [9.091, 1.941, 11.23], [1.766, 6.825, 7.608], [0.846, 10.3, 9.062], [6.324, 6.992, 7.547], [7.924, 4.33, 9.82], [4.098, 2.204, 10.586], [6.371, 1.542, 8.341], [6.106, 6.777, 5.941], [9.328, 0.585, 12.055], [8.414, 3.063, 7.619], [5.112, 5.533, 5.538], [1.996, 9.766, 10.081], [1.471, 6.856, 5.999], [5.715, 10.074, 12.038], [9.971, 9.746, 9.768], [4.819, 0.511, 5.197], [4.071, 1.706, 12.128], [8.879, 8.308, 6.878], [5.456, 3.161, 10.47], [3.632, 4.993, 7.584], [3.628, 3.132, 5.552], [8.548, 4.692, 16.068], [0.052, 2.656, 11.116], [9.576, 9.639, 11.354], [5.984, 7.51, 12.194], [1.202, 9.896, 5.944], [1.726, 8.403, 5.464], [6.911, 3.756, 10.992], [1.096, 9.805, 7.548], [4.09, 7.516, 8.628], [7.354, 10.024, 5.465], [7.875, 2.778, 11.882], [2.612, 2.87, 10.162], [0.971, 2.808, 9.77], [10.402, 6.494, 5.731], [3.675, 9.742, 24.833], [8.932, 9.737, 24.845], [4.822, 0.989, 25.267], [7.741, 9.752, 21.169], [4.067, 6.196, 19.614], [-0.104, 2.737, 23.448], [5.32, 0.969, 17.623], [5.147, 6.241, 23.448], [4.818, 4.492, 25.262], [1.924, 7.961, 18.166], [3.671, 6.238, 24.832], [7.678, 2.737, 23.262], [7.909, 2.683, 21.161], [1.013, 0.989, 23.73], [1.258, 6.016, 19.728], [4.234, 1.342, 16.042], [1.061, 9.772, 19.78], [2.758, 6.21, 21.148], [-0.101, 9.739, 23.45], [7.673, 6.24, 23.261], [1.313, 1.05, 21.606], [9.351, 6.203, 19.644], [6.57, 6.334, 19.654], [1.008, 7.988, 23.726], [5.354, 4.527, 19.868], [2.804, 2.668, 21.169], [9.003, 4.667, 21.395], [2.382, 0.994, 25.205], [2.667, 9.757, 21.096], [-0.425, 7.983, 25.26], [7.856, 6.426, 21.122], [4.818, 7.989, 25.263], [9.814, 2.883, 20.331], [5.597, 4.581, 17.767], [7.636, 0.989, 25.223], [5.327, 0.947, 19.551], [3.672, 2.738, 24.835], [6.593, 1.014, 21.623], [2.421, 6.235, 23.243], [3.876, 0.98, 21.235], [1.009, 4.487, 23.728], [2.427, 9.75, 23.245], [6.563, 4.503, 21.579], [5.153, 9.742, 23.453], [0.235, 1.124, 19.763], [6.498, 8.004, 21.619], [2.378, 4.49, 25.201], [8.93, 2.734, 24.844], [-0.107, 6.236, 23.444], [1.283, 7.899, 21.489], [7.633, 7.99, 25.218], [6.263, 4.49, 23.744], [-0.425, 4.486, 25.262], [3.339, 5.122, 16.218], [2.425, 2.737, 23.244], [8.973, 0.754, 20.722], [2.379, 7.991, 25.195], [-0.131, 4.262, 18.462], [0.22, 7.875, 19.624], [1.211, 4.377, 21.489], [8.927, 6.235, 24.844], [3.811, 8.0, 21.358], [7.632, 4.488, 25.218], [7.682, 9.747, 23.262], [5.168, 7.994, 19.809], [-0.421, 0.986, 25.265], [10.145, 0.89, 17.834], [6.267, 0.99, 23.747], [5.756, 5.865, 15.249], [5.152, 2.739, 23.454], [6.262, 7.99, 23.745], [1.724, 2.456, 19.426], [3.168, 8.417, 17.035], [0.689, 3.31, 16.313], [0.587, 2.327, 14.979], [3.835, 4.451, 21.406], [6.522, 9.687, 19.609], [4.119, 2.838, 19.465], [3.044, 2.526, 17.016], [10.458, 5.894, 14.346], [9.472, 8.863, 18.251], [9.433, 6.102, 15.778], [4.956, 4.675, 16.117], [2.912, 7.666, 15.579], [6.667, 2.734, 19.663], [3.062, 10.116, 16.738], [5.153, 3.124, 15.3], [2.109, 1.583, 14.769], [1.431, 5.216, 12.163], [9.569, 9.976, 16.853], [3.962, 9.71, 19.511], [8.354, 7.37, 15.529], [-0.127, 4.695, 20.054], [0.193, 3.395, 13.67], [0.179, 9.177, 15.858], [10.385, 6.475, 17.164], [9.884, 1.138, 15.261], [2.485, 7.593, 11.534], [8.028, 10.056, 16.218], [2.917, 2.69, 18.446], [9.058, 8.214, 20.94], [4.738, 7.927, 17.64], [0.554, 4.901, 13.291]]}, "run_times": ["melt and quench of 2 cells with the learned potential PET-MAD, 64 runs (175 atoms): 2,237 to 7,540 s each on 4 vCPUs (AMD EPYC, Intel Xeon).", "r²SCAN relaxation, 126 runs (175 atoms): 213 to 1,659 s each on 16 vCPUs (AMD EPYC, Intel Xeon).", "HSE06 single point, 3 runs (175 atoms): 982 to 1,616 s each on 16 vCPUs (AMD EPYC, Intel Xeon)."]}